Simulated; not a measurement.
{"formula": "CaAl4O7", "space_group": "C2/c", "property": "lattice thermal conductivity", "of": {"temperature_K": 300}, "method": {"name": "the phonons' Boltzmann equation with three-phonon, four-phonon and isotope scattering, and wave-like tunnelling between branches, on forces from r²SCAN", "program": "The DFT code, phono3py 4.13 and FourPhonon 1.3, with our own scripts for the force constants", "known_error": "In our test of r²SCAN near 300 K on 44 crystals that are bonded in three dimensions, it lay typically 13% above single crystals' measured values and 50% above polycrystals', and one in ten was off by a factor of 2."}, "notes": ["The crystal is taken as perfectly ordered, and any mixing of its elements on one kind of site, as in a solid solution, would usually lower the conductivity, and greatly if their masses differ widely.", "The conductivity is a mean over directions, for the perfect lattice as it is at 0 K, whether or not that survives to this temperature.", "The force constants were fitted to the forces in 70 randomly displaced supercells, with Born charges found by perturbation theory with r²SCAN.", "The strongest bonds set the cubic forces' share, which says little of a loosely held atom.", "The carriers' medians are weighted by the heat that each mode carries, and that of the free path needn't be the product of the other two. These medians follow whichever modes still carry the heat, so more scattering can raise them.", "Branches are counted from the lowest at each wavevector.", "The phonons' mesh has 270 wavevectors, and a listed mode's share of the heat is that of all its equivalent wavevectors together. The modes nearest Γ also stand for the longer waves that the mesh misses, so their shares, and those of the lowest frequencies, depend on the mesh.", "Tunnelling between branches is in the conductivity, and is left out of the shares of the heat and of the medians.", "The grains' walls are taken to scatter every phonon. The values by axis within one grain have the bulk crystal's tunnelling.", "An element's sites are numbered in the order in which the structure lists them.", "Wavevectors q are in the reciprocal axes of the conventional cell.", "The remaining notes are on the crystal's structure and ground state.", "A crystal with this formula and space group has been made, but this one began from another, predicted structure, and needn't have the same arrangement of atoms.", "The gap in r²SCAN is typically 20 to 30% too narrow, by our tests."], "values": {"conductivity_W_per_m_K": 6.7, "conductivity_by_axis_W_per_m_K": {"a": 6.0, "b": 5.6, "c": 8.3}, "principal_conductivities_W_per_m_K": [5.6, 5.9, 8.6], "isotopically_pure_conductivity_W_per_m_K": 6.7, "conductivity_in_100_nm_grains_W_per_m_K": 4.5, "conductivity_by_axis_within_one_100_nm_grain_W_per_m_K": {"a": 4.1, "b": 3.8, "c": 5.6}, "frequency_below_which_heat_is_carried_in_100_nm_grains_cm-1": {"50%": 111, "90%": 409}, "percent_of_heat_by_the_lowest_three_branches_in_100_nm_grains": 56, "lattice_thermal_diffusivity_mm2_per_s": 3.0, "isochoric_heat_capacity_MJ_per_m3_K": 2.24, "heat_carriers": {"median_free_path_nm": 39, "median_speed_km_per_s": 3.9, "median_lifetime_ps": 6.5, "percent_of_heat_capacity_that_carries_half_the_heat": 0.47}, "frequency_below_which_heat_is_carried_cm-1": {"50%": 80, "90%": 331}, "percent_of_heat_by_frequency_cm-1": {"0 to 50": 27, "50 to 100": 38, "100 to 150": 11, "150 to 200": 5, "200 to 250": 4, "250 to 300": 3, "300 to 350": 3, "350 to 400": 2, "400 to 450": 1, "450 to 500": 1, "over 500": 4}, "percent_of_heat_by_branch": {"1": 25, "2": 31, "3": 15, "4": 2, "5": 2, "6": 1, "7 to 72": 23}, "modes_that_carry_the_most_heat": [{"branch": 2, "at": "q = (0, 0, 1/9)", "equivalent_wavevectors": 2, "frequency_cm-1": 34, "speed_km_per_s": 4.8, "lifetime_ps": 120, "percent_of_heat": 7.9}, {"branch": 1, "at": "q = (1/3, 0, 0)", "equivalent_wavevectors": 2, "frequency_cm-1": 33, "speed_km_per_s": 3.9, "lifetime_ps": 78, "percent_of_heat": 4.5}, {"branch": 2, "at": "q = (0, 1/5, 0)", "equivalent_wavevectors": 2, "frequency_cm-1": 35, "speed_km_per_s": 4.6, "lifetime_ps": 65, "percent_of_heat": 4.2}, {"branch": 2, "at": "q = (1/3, 1/5, −1/9)", "equivalent_wavevectors": 4, "frequency_cm-1": 70, "speed_km_per_s": 5.2, "lifetime_ps": 26, "percent_of_heat": 3.9}, {"branch": 1, "at": "q = (0, 1/5, 0)", "equivalent_wavevectors": 2, "frequency_cm-1": 24, "speed_km_per_s": 3.2, "lifetime_ps": 110, "percent_of_heat": 3.4}, {"branch": 1, "at": "q = (1/3, 0, 1/9)", "equivalent_wavevectors": 2, "frequency_cm-1": 55, "speed_km_per_s": 4.5, "lifetime_ps": 43, "percent_of_heat": 2.4}, {"branch": 3, "at": "q = (1/3, 1/5, 0)", "equivalent_wavevectors": 4, "frequency_cm-1": 89, "speed_km_per_s": 6.6, "lifetime_ps": 9.3, "percent_of_heat": 2.4}, {"branch": 3, "at": "q = (0, 1/5, 0)", "equivalent_wavevectors": 2, "frequency_cm-1": 57, "speed_km_per_s": 7.4, "lifetime_ps": 13, "percent_of_heat": 2.2}], "heat_capacity_weighted_anharmonic_linewidth_percent_of_frequency": 2.0, "cubic_forces_at_classical_thermal_displacements_percent_of_harmonic": 14, "four_phonon_percent_of_heat_carrying_phonons_scattering": 10, "tunnelling_percent_of_conductivity": 12}, "structure": {"cell": {"a": 12.647, "b": 9.104, "c": 5.207, "beta": 98.29}, "sites": [["Ca", "4e", 0, 0.1456, 0.25], ["Al", "8f", 0.1099, 0.4414, 0.5077], ["Al", "8f", 0.1704, 0.0938, 0.7213], ["O", "4e", 0, 0.4954, 0.25], ["O", "8f", 0.1147, 0.041, -0.0057], ["O", "8f", 0.1167, 0.2557, 0.5839], ["O", "8f", 0.1908, 0.4416, 0.2343]], "relaxed_in": "r²SCAN", "starting_structure": "a calculated one from the Open Quantum Materials Database"}, "ground_state": {"method": "r²SCAN", "program": "dft", "energy_above_hull_meV_per_atom": 52, "magnetic_order": "none"}, "notes_on_the_results": {"notes": ["The direction of the lowest principal value lies along b.", "The conductivity would be 11% higher without four-phonon scattering, and 1% lower in the relaxation-time approximation.", "Our own correction for the longest sound waves, which phono3py's mesh samples poorly, gives 16% of the conductivity.", "Tunnelling isn't calculated again for the mean values without four-phonon scattering, with one isotope of each element and in grains, but is held at 0.82 W/(m K).", "By the fitted force constants, the lowest optical mode at Γ is 137 cm⁻¹, with 62% of its kinetic energy on O (31% on O3 and 22% on O4), 24% on Al (16% on Al1) and 14% on Ca; and the lowest mode of the waves that double the cell, at the zone-boundary point q = (1, 0, 0), is 70 cm⁻¹, with 49% of its kinetic energy on O (18% on O2 and 15% on O4), 32% on Al (19% on Al2 and 13% on Al1) and 20% on Ca.", "A separate calculation of its harmonic spectrum, by frozen waves, found no imaginary mode at its own wavevectors.", "The remaining notes are on the crystal's structure and ground state.", "Another structure of this formula, a measured one (COD 3500014) in space group C2/c too but with its atoms arranged differently, lies 49 meV per atom below the crystal."]}, "run_times": {"this_property": ["Drawing of randomly displaced supercells: 3 s on 4 vCPUs (Intel Xeon).", "r²SCAN single point, 72 runs: from 6 s (72 atoms, 4 k-points) to 24 s (120 atoms, 2×2×2 k-mesh) on 16 vCPUs, summing to 15 min.", "r²SCAN single point, 2 runs (96 atoms, 2 k-points): 22 to 23 s each on 4 vCPUs (AMD EPYC).", "r²SCAN DFPT permittivity and Born charges with their ground state (24 atoms, 30 k-points, further k-points of its own for the field's response): 12 s on 16 vCPUs (AMD EPYC).", "phono3py and FourPhonon, phonon Boltzmann transport with three-phonon scattering and randomly sampled four-phonon processes, after a fit of force constants to given forces (24 atoms, 270 three-phonon q-points): 8.3 min on 16 vCPUs (AMD EPYC).", "Together these used 6.4 vCPU-hours."]}}